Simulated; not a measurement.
{"molecule": "TaEtCl3", "what": "How trichloro(ethyl)tantalum ionises, takes up an electron and breaks into ions, in the gas", "formula": "C2H5Cl3Ta", "ligands": {"Et": "ethyl"}, "about": "Each species is calculated as one molecule in vacuum, in its lowest form found. Molecules are chosen to fill series, and some have never been made.", "series": ["The ions of MEtCl3, in the gas", "The ions of TaCl3X, in the gas", "The ions of TaEtClₙ, in the gas", "Ions by the loss of Et from MEtCl3, in the gas", "Ions by the loss of X from TaCl3X, in the gas", "Ions by the loss of Et from TaEtClₙ, in the gas", "Ions by the loss of Cl from MEtCl3, in the gas", "Ions by the loss of Cl from TaCl3X, in the gas", "Ions by the loss of Cl from TaEtClₙ, in the gas"], "method": {"program": "PySCF 2.15.1, with density fitting. Our own code converges most of its orbitals, by direct minimisation, moves the atoms, and does some of its sums in a faster order.", "structures": "Relaxed in ωB97X-D3(BJ) and def2-TZVP (def2-SVP on C and H past 12 atoms), with core potentials beyond Kr, and with diffuse s and p functions for an anion. Differences of its forces gave the harmonic vibrations. Hirshfeld's charges and spins rest on spherical, spin-restricted Hartree–Fock atoms in their ground configurations, with fractional fillings.", "search": "A neutral's shapes, conformers and spins were searched with the learned potential OrbMol-v2, and then with DFT. Each ion was relaxed in its likely spins, first in def2-SVP, from the neutral's structure, from forms that the potential proposed and, with up to 8 atoms, from stretched and bent ones. It's the lowest form that any start reached, even if its bonds changed. Other isomers weren't searched for, and may lie lower.", "energies": "Differences of single points on those structures, with all electrons and scalar relativity (X2C), in x2c-TZVPPall with diffuse s, p and d functions (on H, x2c-TZVPall with a diffuse s). Each electronic state is the lowest found in ωB97X-D3(BJ), and the other methods start from it. Open shells are unrestricted, and so is a singlet where that was found to lower it. The main method is ωB97M-V, whose VV10 term is added after convergence, and B2GP-PLYP is a double hybrid. Each species has the spin that is lowest in ωB97M-V, unless all three other functionals put another lower. PBE0, and r²SCAN more so, tend to spread a hole or an extra electron too widely, which makes such ions too stable. An anion counts only if it holds its electron, in ωB97M-V and at its own structure, since the energy of one that doesn't depends on the basis.", "CCSD(T)": "On BHandHLYP's determinant of the same state, in x2c-QZVPPall with diffuse s to f functions (on H, x2c-TZVPPall with diffuse s and p). The empty orbitals are cut to the natural ones with fillings over about 10⁻⁴, and MP2 adds the rest. The valence is correlated, with the outer core of groups 1 to 12 and the filled d shell of groups 13 and 14. It isn't extrapolated to a complete basis.", "shared_terms": "Every method's value includes the same spin–orbit shift, from two-component X2C with Boettger's screening, in a split-valence basis, with 30% exact and 70% non-collinear Slater exchange, whose spin part is scaled where a transition metal's spin would otherwise change. In tests that scaling itself lowered a state by up to 0.14 eV (2% of an ionisation energy), and which states had it isn't recorded. The shift can also miss much of a degenerate level's lowering, which matters most in small radicals of heavy metals. Adiabatic values and thresholds are for 0 K, with the same unscaled zero-point energies. Vertical ones have none. An affinity is positive where the anion lies below the neutral.", "neutrals_whose_search_was_refined_in_PBE0-D3(BJ)_in_dft": ["TaEtCl3", "TaCl3", "C2H5"]}, "checks_against_measurements": ["On 24 measured vertical ionisation energies of transition metals' compounds (d⁰ and d¹⁰ halides and oxides, metallocenes and two carbonyls), ωB97M-V is off by a mean of 0.22 eV (2.3%), which passes the limit of 5% that was set beforehand, as do its trends. It had no case like this one, so this counts as unchecked.", "On 23 measured adiabatic ionisation energies of transition metals' compounds (small oxides, carbonyls, Cp compounds and three monofluorides), ωB97M-V is off by a mean of 0.22 eV (2.9%), which passes the limit of 5% that was set beforehand, as do its trends. It had no case like this one, so this counts as unchecked.", "On 36 measured adiabatic electron affinities of transition metals' compounds (mostly oxides and carbonyls, with only two halides), ωB97M-V is off by a mean of 0.20 eV (9.8%), which passes the limit of 12% that was set beforehand, as do its trends. It had no case like this one, so this counts as unchecked.", "On 14 measured vertical detachment energies (two thirds of them of metal halides' closed-shell anions), ωB97M-V is off by a mean of 0.13 eV (2.7%), but that is too few to judge. It gave no value for 1 more. Its mean signed error is -2.0%, and its largest is 0.22 eV. Its differences between related molecules are 17% off, and 5 of the 5 that are clearly not zero have the right sign. The other methods' mean errors are PBE0-D3(BJ) 11.1% on 14, r²SCAN-D4 15.0% on 14, B2GP-PLYP-D3(BJ) 5.4% on 14, CCSD(T) 1.2% on 14.", "On 16 measured thresholds of dissociative ionisation (of halomethanes, three hydrides and three carbonyls), ωB97M-V is off by a mean of 0.25 eV (2.1%), which passes the limit of 3% that was set beforehand, as do its trends. It had no case like this one, so this counts as unchecked.", "Vertical affinities and the other thresholds have no check of their own."], "check_of_the_search": "120 of these molecules, of up to 25 atoms, were drawn at random and calculated again from other starts, with twice the search. Of 63 main-group ones, 59 kept their ionisation energies and adiabatic affinity within 0.05 eV (about 0.5% of an ionisation energy), and in 1 a value changed by over 0.2 eV or only one search found the ion. Of 57 with a transition metal, 54 kept their ionisation energies and adiabatic affinity within 0.05 eV (about 0.5% of an ionisation energy), and in none a value changed by over 0.2 eV or only one search found the ion.", "check_in_a_second_code": "Psi4 1.11 repeated ωB97M-V's single points for 56 small molecules drawn at random, from its own first guess and with no search for the electronic state. Of 99 adiabatic ionisation energies and affinities, 88 agree within 0.02 eV (about 0.2% of an ionisation energy, or 1% of an affinity), and 9 differ by over 0.1 eV. In 8 of those Psi4's total energies are the higher, as they would be if it stopped in a higher state. The median difference is 0.3 meV. ", "doubts": ["Some of these results are doubtful; see the notes after them."], "ionisation": {"vertical_ionisation_energy": {"eV": {"ωB97M-V": 7.23, "PBE0-D3(BJ)": 7.11, "r²SCAN-D4": 6.98, "B2GP-PLYP-D3(BJ)": 7.0, "CCSD(T)": 7.08}, "agreement": "They agree on its sign, and span 0.25 eV (3% of ωB97M-V's).", "of_which_eV": {"spin–orbit": 0.03}}, "adiabatic_ionisation_energy": {"the_ion_is": "rearranged", "eV": {"ωB97M-V": 6.74, "PBE0-D3(BJ)": 6.62, "r²SCAN-D4": 6.54, "B2GP-PLYP-D3(BJ)": 6.57, "CCSD(T)": 6.68}, "agreement": "They agree on its sign, and span 0.20 eV (3% of ωB97M-V's).", "of_which_eV": {"zero-point": 0.02, "spin–orbit": 0.01}}, "the_ion's_relaxation_from_the_neutral's_structure_in_ωB97M-V_eV": -0.5, "the_orbital_that_is_emptied_in_ωB97M-V": {"percent_on": {"Ta 5d": 73, "Cl 3p": 17, "beyond the free atoms' filled and partly filled shells": 5}, "rms_radius_Å": 1.6, "without_that_electron_it_is_a": "singlet"}, "notes": ["TaEtCl3⁺ has 1 new Ta–H contact at a bonding distance (2.30 Å).", "A spectrum is unlikely to show the adiabatic value, since that form is so unlike the neutral, and a barrier may lie between them."]}, "attachment": {"vertical_electron_affinity": {"eV": {"ωB97M-V": 1.13, "PBE0-D3(BJ)": 1.1, "r²SCAN-D4": 1.04, "B2GP-PLYP-D3(BJ)": 1.0, "CCSD(T)": 1.05}, "agreement": "They agree on its sign, and span 0.13 eV (12% of ωB97M-V's).", "of_which_eV": {"spin–orbit": 0.02}}, "adiabatic_electron_affinity": {"eV": {"ωB97M-V": 1.44, "PBE0-D3(BJ)": 1.34, "r²SCAN-D4": 1.28, "B2GP-PLYP-D3(BJ)": 1.28, "CCSD(T)": 1.37}, "agreement": "They agree on its sign, and span 0.16 eV (11% of ωB97M-V's).", "of_which_eV": {"zero-point": 0.04, "spin–orbit": 0.01}}, "anion's_vertical_detachment_energy": {"eV": {"ωB97M-V": 1.83, "PBE0-D3(BJ)": 1.78, "r²SCAN-D4": 1.73, "B2GP-PLYP-D3(BJ)": 1.69, "CCSD(T)": 1.75}, "agreement": "They agree on its sign, and span 0.14 eV (8% of ωB97M-V's).", "of_which_eV": {"spin–orbit": 0.01}}, "the_ion's_relaxation_from_the_neutral's_structure_in_ωB97M-V_eV": -0.28, "the_extra_electron's_orbital_in_the_relaxed_anion_in_ωB97M-V": {"percent_on": {"Ta 5d": 76, "Cl 3p": 15, "beyond the free atoms' filled and partly filled shells": 6}, "rms_radius_Å": 1.7, "without_that_electron_it_is_a": "doublet"}}, "breaking": {"a_threshold_is": "The least energy that an electron has to bring, for two parts at rest in their lowest forms. An ion can appear later than that, since no barrier or rate of breaking is calculated, and attachment happens only at the molecule's resonances, which aren't calculated either. A negative threshold means that the step gives out energy. To break a bond into neutrals or an ion pair, an electron usually has to excite the molecule first, which can take several eV more than the energy given. Only the breaks that are listed were calculated, and another, such as one within a ligand or the loss of H2 or HX, may need less.", "breaks": [{"parts": [{"species": "TaCl3", "name": "tantalum trichloride", "spins": {"TaCl3": "singlet", "TaCl3⁺": "doublet", "TaCl3⁻": "quartet"}, "in_ωB97M-V_eV": {"adiabatic ionisation energy": 7.69, "adiabatic electron affinity": 1.27}}, {"species": "C2H5", "name": "ethyl radical", "spins": {"C2H5": "doublet", "C2H5⁺": "singlet", "C2H5⁻": "singlet"}, "in_ωB97M-V_eV": {"adiabatic ionisation energy": 7.99, "adiabatic electron affinity": -0.24}}], "thresholds": [{"bond dissociation energy at 0 K": "TaEtCl3 → TaCl3 + C2H5", "eV": {"ωB97M-V": 2.65, "PBE0-D3(BJ)": 2.72, "r²SCAN-D4": 2.57, "B2GP-PLYP-D3(BJ)": 2.75, "CCSD(T)": 2.65}, "agreement": "They agree on its sign, and span 0.18 eV (7% of ωB97M-V's).", "of_which_eV": {"zero-point": -0.13, "spin–orbit": -0.12}}, {"dissociative ionisation": "e⁻ + TaEtCl3 → TaCl3⁺ + C2H5 + 2 e⁻", "eV": {"ωB97M-V": 10.34, "PBE0-D3(BJ)": 10.24, "r²SCAN-D4": 10.06, "B2GP-PLYP-D3(BJ)": 10.25, "CCSD(T)": 10.25}, "agreement": "They agree on its sign, and span 0.28 eV (3% of ωB97M-V's).", "of_which_eV": {"zero-point": -0.12, "spin–orbit": 0.04}, "dissociation_energy_of_TaEtCl3⁺_into_these_in_ωB97M-V_eV": 3.6}, {"dissociative ionisation": "e⁻ + TaEtCl3 → TaCl3 + C2H5⁺ + 2 e⁻", "eV": {"ωB97M-V": 10.64, "PBE0-D3(BJ)": 10.89, "r²SCAN-D4": 10.86, "B2GP-PLYP-D3(BJ)": 10.84, "CCSD(T)": 10.74}, "agreement": "They agree on its sign, and span 0.25 eV (2% of ωB97M-V's).", "of_which_eV": {"zero-point": -0.1, "spin–orbit": -0.12}, "dissociation_energy_of_TaEtCl3⁺_into_these_in_ωB97M-V_eV": 3.9}, {"dissociative attachment": "e⁻ + TaEtCl3 → TaCl3⁻ + C2H5", "eV": {"ωB97M-V": 1.38, "PBE0-D3(BJ)": 1.31, "r²SCAN-D4": 1.29, "B2GP-PLYP-D3(BJ)": 1.51, "CCSD(T)": 1.35}, "agreement": "They agree on its sign, and span 0.22 eV (16% of ωB97M-V's).", "of_which_eV": {"zero-point": -0.15, "spin–orbit": 0.05}, "dissociation_energy_of_TaEtCl3⁻_into_these_in_ωB97M-V_eV": 2.82}, {"dissociative attachment": "e⁻ + TaEtCl3 → TaCl3 + C2H5⁻", "eV": {"ωB97M-V": 2.89, "PBE0-D3(BJ)": 3.11, "r²SCAN-D4": 3.01, "B2GP-PLYP-D3(BJ)": 3.09, "CCSD(T)": 2.88}, "agreement": "They agree on its sign, and span 0.23 eV (8% of ωB97M-V's).", "of_which_eV": {"zero-point": -0.17, "spin–orbit": -0.12}, "dissociation_energy_of_TaEtCl3⁻_into_these_in_ωB97M-V_eV": 4.33}, {"ion pair": "e⁻ + TaEtCl3 → TaCl3⁻ + C2H5⁺ + e⁻", "eV": {"ωB97M-V": 9.37, "PBE0-D3(BJ)": 9.47, "r²SCAN-D4": 9.57, "B2GP-PLYP-D3(BJ)": 9.6, "CCSD(T)": 9.44}, "agreement": "They agree on its sign, and span 0.23 eV (2% of ωB97M-V's).", "of_which_eV": {"zero-point": -0.11, "spin–orbit": 0.05}}]}, {"parts": [{"species": "TaEtCl2", "name": "dichloro(ethyl)tantalum", "spins": {"TaEtCl2": "triplet", "TaEtCl2⁺": "doublet", "TaEtCl2⁻": "doublet"}, "in_ωB97M-V_eV": {"adiabatic ionisation energy, to TaEtCl2⁺ (rearranged)": 6.66, "adiabatic electron affinity": 1.12}, "notes": ["TaEtCl2⁺ has 1 new Ta–C contact at a bonding distance (2.44 Å) and 1 new Ta–H contact at a bonding distance (2.03 Å).", "In the search's def2-SVP, the lowest form with the neutral's bonds is a quartet 2.3 eV higher, which may not be a minimum."]}, {"species": "Cl", "name": "chlorine atom", "spins": {"Cl": "doublet", "Cl⁺": "triplet", "Cl⁻": "singlet"}, "in_ωB97M-V_eV": {"adiabatic ionisation energy": 12.99, "adiabatic electron affinity": 3.59}}], "thresholds": [{"bond dissociation energy at 0 K": "TaEtCl3 → TaEtCl2 + Cl", "eV": {"ωB97M-V": 4.69, "PBE0-D3(BJ)": 4.66, "r²SCAN-D4": 4.74, "B2GP-PLYP-D3(BJ)": 4.73, "CCSD(T)": 4.63}, "agreement": "They agree on its sign, and span 0.11 eV (2% of ωB97M-V's).", "of_which_eV": {"zero-point": -0.05, "spin–orbit": -0.05}}, {"dissociative ionisation": "e⁻ + TaEtCl3 → TaEtCl2⁺ (rearranged) + Cl + 2 e⁻", "eV": {"ωB97M-V": 11.35, "PBE0-D3(BJ)": 11.26, "r²SCAN-D4": 11.28, "B2GP-PLYP-D3(BJ)": 11.31, "CCSD(T)": 11.3}, "agreement": "They agree on its sign, and span 0.09 eV (1% of ωB97M-V's).", "of_which_eV": {"zero-point": -0.04, "spin–orbit": -0.03}, "dissociation_energy_of_TaEtCl3⁺_into_these_in_ωB97M-V_eV": 4.61}, {"dissociative ionisation": "e⁻ + TaEtCl3 → TaEtCl2 + Cl⁺ + 2 e⁻", "eV": {"ωB97M-V": 17.68, "PBE0-D3(BJ)": 17.63, "r²SCAN-D4": 17.77, "B2GP-PLYP-D3(BJ)": 17.62, "CCSD(T)": 17.53}, "agreement": "They agree on its sign, and span 0.24 eV (1% of ωB97M-V's).", "of_which_eV": {"zero-point": -0.05, "spin–orbit": -0.03}, "dissociation_energy_of_TaEtCl3⁺_into_these_in_ωB97M-V_eV": 10.94}, {"dissociative attachment": "e⁻ + TaEtCl3 → TaEtCl2⁻ + Cl", "eV": {"ωB97M-V": 3.57, "PBE0-D3(BJ)": 3.73, "r²SCAN-D4": 3.77, "B2GP-PLYP-D3(BJ)": 3.65, "CCSD(T)": 3.44}, "agreement": "They agree on its sign, and span 0.33 eV (9% of ωB97M-V's).", "of_which_eV": {"zero-point": -0.07, "spin–orbit": -0.12}, "dissociation_energy_of_TaEtCl3⁻_into_these_in_ωB97M-V_eV": 5.01}, {"dissociative attachment": "e⁻ + TaEtCl3 → TaEtCl2 + Cl⁻", "eV": {"ωB97M-V": 1.11, "PBE0-D3(BJ)": 1.14, "r²SCAN-D4": 1.17, "B2GP-PLYP-D3(BJ)": 1.23, "CCSD(T)": 1.1}, "agreement": "They agree on its sign, and span 0.13 eV (12% of ωB97M-V's).", "of_which_eV": {"zero-point": -0.05, "spin–orbit": -0.01}, "dissociation_energy_of_TaEtCl3⁻_into_these_in_ωB97M-V_eV": 2.55}, {"ion pair": "e⁻ + TaEtCl3 → TaEtCl2⁺ (rearranged) + Cl⁻ + e⁻", "eV": {"ωB97M-V": 7.77, "PBE0-D3(BJ)": 7.74, "r²SCAN-D4": 7.71, "B2GP-PLYP-D3(BJ)": 7.8, "CCSD(T)": 7.78}, "agreement": "They agree on its sign, and span 0.09 eV (1% of ωB97M-V's).", "of_which_eV": {"zero-point": -0.04, "spin–orbit": 0.01}}]}], "notes": ["In ωB97M-V the lowest dissociative ionisation here is e⁻ + TaEtCl3 → TaCl3⁺ + C2H5 + 2 e⁻, at 10.34 eV. It's the lowest in the other methods too.", "In ωB97M-V the lowest dissociative attachment here is e⁻ + TaEtCl3 → TaEtCl2 + Cl⁻, at 1.11 eV. It's the lowest in the other methods too."]}, "structures": [{"species": "TaEtCl3", "spin": "doublet", "⟨S²⟩_in_ωB97M-V": 0.75, "in_ωB97X-D3(BJ)": {"parts": [{"part": "Ta", "count": 1, "Hirshfeld_charge_e": 0.56, "Hirshfeld_spin": 0.8}, {"part": "Et", "count": 1, "distances_Å": {"Ta–C": 2.12}, "Hirshfeld_charge_e": -0.11, "Hirshfeld_spin": 0.04}, {"part": "Cl", "count": 2, "distances_Å": {"Ta–Cl": 2.286}, "Hirshfeld_charge_e": -0.14, "Hirshfeld_spin": 0.04}, {"part": "Cl", "count": 1, "distances_Å": {"Ta–Cl": 2.291}, "Hirshfeld_charge_e": -0.17, "Hirshfeld_spin": 0.06}], "angles_degrees": {"C–Ta–Cl": [99, 115], "Cl–Ta–Cl": [108, 128]}, "zero_point_energy_eV": 1.844, "atoms_Å": "Ta 0.000 0.000 0.000; C 0.870 -0.346 -2.942; C 0.386 -1.158 -1.734; H 0.128 0.398 -3.243; H 1.058 -0.990 -3.806; H 1.800 0.182 -2.719; H -0.540 -1.702 -1.965; H 1.123 -1.920 -1.446; Cl -1.783 1.209 -0.765; Cl -0.693 -1.192 1.829; Cl 2.129 0.727 0.408"}}, {"species": "TaEtCl3⁺", "spin": "singlet", "spins_relaxed": ["singlet", "triplet"], "starts_relaxed": {"by the learned potential": 24, "by DFT": 3}, "in_ωB97X-D3(BJ)": {"parts": [{"part": "Ta", "count": 1, "Hirshfeld_charge_e": 0.75}, {"part": "Et", "count": 1, "distances_Å": {"Ta–C": 2.056}, "Hirshfeld_charge_e": 0.18}, {"part": "Cl", "count": 2, "distances_Å": {"Ta–Cl": 2.226}, "Hirshfeld_charge_e": 0.02}, {"part": "Cl", "count": 1, "distances_Å": {"Ta–Cl": 2.21}, "Hirshfeld_charge_e": 0.03}], "angles_degrees": {"C–Ta–Cl": [104, 108], "Cl–Ta–Cl": [108, 119]}, "zero_point_energy_eV": 1.866, "atoms_Å": "Ta 0.000 0.000 0.000; C 0.912 0.221 -2.420; C 0.572 -1.075 -1.657; H 0.743 1.165 -1.842; H 0.284 0.344 -3.300; H 1.968 0.268 -2.680; H -0.239 -1.654 -2.103; H 1.433 -1.723 -1.477; Cl -1.796 1.200 -0.536; Cl -0.606 -1.541 1.463; Cl 1.788 1.050 0.808"}}, {"species": "TaEtCl3⁻", "spin": "triplet", "⟨S²⟩_in_ωB97M-V": 2.01, "spins_relaxed": ["singlet", "triplet"], "electronic_energies_of_other_low_spins_over_this_one_eV": {"singlet": {"ωB97M-V": 0.12, "PBE0-D3(BJ)": 0.2, "r²SCAN-D4": 0.12, "B2GP-PLYP-D3(BJ)": 0.1, "note": "This is a mixture of spins (⟨S²⟩ is 0.30 in ωB97M-V), so the pure singlet's gap may differ much."}}, "starts_relaxed": {"by the learned potential": 40, "by DFT": 6}, "in_ωB97X-D3(BJ)": {"parts": [{"part": "Ta", "count": 1, "Hirshfeld_charge_e": 0.33, "Hirshfeld_spin": 1.59}, {"part": "Et", "count": 1, "distances_Å": {"Ta–C": 2.181}, "Hirshfeld_charge_e": -0.31, "Hirshfeld_spin": 0.1}, {"part": "Cl", "count": 3, "distances_Å": {"Ta–Cl": 2.394}, "Hirshfeld_charge_e": -0.34, "Hirshfeld_spin": 0.1}], "angles_degrees": {"C–Ta–Cl": [101, 107], "Cl–Ta–Cl": [110, 115]}, "zero_point_energy_eV": 1.802, "atoms_Å": "Ta 0.000 0.000 0.000; C 0.881 -0.486 -2.963; C 0.374 -1.263 -1.739; H 0.160 0.281 -3.266; H 1.064 -1.126 -3.839; H 1.819 0.031 -2.735; H -0.552 -1.802 -1.997; H 1.103 -2.042 -1.465; Cl -1.690 1.577 -0.621; Cl -0.663 -1.627 1.628; Cl 2.046 1.143 0.485"}}], "notes_on_the_results": {"doubts": ["The singlet of TaEtCl3⁻ lies too close to its triplet to be sure of its spin.", "The methods disagree on the spin of TaCl3: the triplet is lower in PBE0-D3(BJ), by up to 0.03 eV. The relaxed TaCl3 is taken as the singlet in every method.", "In ωB97M-V, TaCl3 is a mixture of spins (⟨S²⟩ is 0.43, against 0.00 for a pure singlet), and no energy is corrected for that.", "The doublet of TaCl3⁻ lies too close to its quartet to be sure of its spin.", "The singlet of TaEtCl2 lies too close to its triplet to be sure of its spin.", "The methods disagree on the spin of TaEtCl2⁻: the quartet is lower in PBE0-D3(BJ) and r²SCAN-D4, by up to 0.13 eV. The relaxed TaEtCl2⁻ is taken as the doublet in every method."]}, "run_times": ["ωB97X-D3(BJ) relaxations of a neutral species, with its vibrations, and its single points in four functionals and with spin–orbit coupling, and its ions at that structure, its Hartree–Fock orbitals and its dipole in small fields, in PySCF, 2 runs (10 to 11 atoms): 1,326 to 2,108 s each on 8 vCPUs (AMD EPYC, Intel Xeon).", "CCSD(T) in a quadruple-zeta basis, in PySCF, 6 runs (11 atoms): 1,217 to 10,522 s each on 32 vCPUs (AMD EPYC, Intel Xeon).", "search over the ions' shapes, conformers and spins, with the learned potential OrbMol-v2, 4 runs (4 to 11 atoms): 21 to 56 s each on 4 vCPUs (AMD EPYC).", "ωB97X-D3(BJ) relaxations of a cation, with its vibrations, and its single points in four functionals and with spin–orbit coupling, in PySCF, 2 runs (10 to 11 atoms): 691 to 805 s each on 8 vCPUs (AMD EPYC).", "ωB97X-D3(BJ) relaxations of an anion, with its vibrations, and its single points in four functionals and with spin–orbit coupling, in PySCF, 2 runs (10 to 11 atoms): 1,815 to 2,630 s each on 8 vCPUs (AMD EPYC, Intel Xeon).", "ωB97X-D3(BJ) relaxations of a neutral species, with its vibrations, and its single points in four functionals and with spin–orbit coupling, and its ions at that structure, its Hartree–Fock orbitals and its dipole in small fields, in PySCF, 3 runs (1 to 7 atoms): 20 to 1,350 s each on 4 vCPUs (AMD EPYC).", "CCSD(T) in a quadruple-zeta basis, in PySCF, 12 runs (4 to 10 atoms): 486 to 3,137 s each on 16 vCPUs (AMD EPYC, Intel Xeon).", "ωB97X-D3(BJ) relaxations of a cation, with its vibrations, and its single points in four functionals and with spin–orbit coupling, in PySCF, 3 runs (1 to 7 atoms): 14 to 685 s each on 4 vCPUs (AMD EPYC, Intel Xeon).", "ωB97X-D3(BJ) relaxations of an anion, with its vibrations, and its single points in four functionals and with spin–orbit coupling, in PySCF, 3 runs (1 to 7 atoms): 13 to 2,117 s each on 4 vCPUs (AMD EPYC, Intel Xeon).", "CCSD(T) in a quadruple-zeta basis, in PySCF, 6 runs (1 to 7 atoms): 6 to 39 s each on 4 vCPUs (AMD EPYC).", "search over shapes, conformers and spins, with the learned potential OrbMol-v2 (10 atoms): 49 s on 4 vCPUs (AMD EPYC)."]}